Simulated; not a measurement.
{"reaction": "InH2(OiPr) → InH2(OH) + propene", "what": "Loss of an alkene from OiPr in dihydrido(isopropoxo)indium, in the gas", "ligands": {"OiPr": "isopropoxo", "OH": "hydroxo"}, "about": "Each species is calculated as one uncharged molecule in vacuum, in its lowest form found, whatever its form in a real solid, liquid or vapour. Molecules are chosen to fill series, and some have never been made.", "series": ["Loss of an alkene from OiPr in MH2(OiPr), in the gas", "Loss of an alkene from X in InH2X, in the gas", "Loss of an alkene from OiPr in In(OiPr)Z2, in the gas"], "method": {"program": "The DFT code, in Gaussian basis sets, with all electrons and scalar relativity (X2C).", "structures": "Shapes, conformers and spins were searched with the learned potential OrbMol-v2. The lowest few of each spin were then relaxed in PBE0-D3(BJ), which also gave the harmonic vibrations. That used x2c-TZVPPall on C and H, and the energies' basis on other atoms.", "energies": "Single points on those structures, each with a search for lower electronic states, in x2c-TZVPPall (quadruple zeta from K on) with added diffuse functions, and with no counterpoise correction. Open shells are unrestricted, and so is a singlet where that lowers it. Each species has the spin that is lowest in ωB97M-V, which is the main method. ωB97M(2) is a double hybrid.", "CCSD(T)": "On restricted Hartree–Fock orbitals, in x2c-TZVPPall, plus MP2's change on going to x2c-QZVPPall with added diffuse functions. Hf to Hg instead have cc-pwCVTZ-PP and cc-pwCVQZ-PP, with core potentials. The valence is correlated, with any shells just under it, and the rest is frozen. It isn't extrapolated to a complete basis.", "thermal_terms": "An ideal gas at 1 bar, of rigid rotors with PBE0-D3(BJ)'s unscaled harmonic vibrations. The entropy of modes under about 100 cm⁻¹ is damped by Grimme's formula. Only one conformer counts, so entropies and free energies of floppy molecules are rough. All the methods share these terms, and the spin–orbit shift.", "charges_and_bond_orders": "Intrinsic charges and spin populations come from the DFT code's own form of intrinsic atomic orbitals, and bond orders are Wiberg–Mayer indices in similar orbitals.", "spin_orbit_coupling": "Its shift is that of self-consistent two-component PBE0, in a triple-zeta basis with spin–orbit core potentials on heavy atoms. A light degenerate radical has its first-order lowering instead, and a free F, Cl or Br atom has its hydride's shift plus that lowering (an atom's from the DFT code's built-in PBE atom)."}, "check_against_measurements": "This kind of step is unchecked, as the check had no such case. On 16 measured enthalpies of reductive elimination (of H2, CH4, SiH4 or a halogen, mostly from groups 13 and 14), ωB97M-V is off by a mean of 11 kJ/mol (3.7%), and passes the marks that were set beforehand.", "check_of_the_search": "Of 139 random reactions that were searched again, with 2.5 times the effort and other random starts, 0 of 263 species and 2 of 32 saddles came out over 4 kJ/mol lower. The largest fall in a barrier was 41 kJ/mol (13%). The reaction enthalpies moved by a mean of 0.1 kJ/mol (0.04%). That leaves out 1 whose repeat hadn't ended.", "products_less_reactants": {"enthalpy_at_298_K_kJ_per_mol": {"ωB97M-V": 56.3, "PBE0-D3(BJ)": 65.4, "r²SCAN-D4": 61.6, "ωB97M(2)": 59.3, "CCSD(T)": 55.2}, "agreement": "The 5 values agree on its sign. They span 10 kJ/mol, or 18% of ωB97M-V's.", "its_parts_kJ_per_mol": {"ωB97M-V electronic energy": 66.2, "spin–orbit shift": 0.0, "PBE0-D3(BJ) zero-point energy": -12.4, "heating to 298 K": 2.5}, "PBE0-D3(BJ)_entropy_at_298_K_J_per_mol_K": 167, "ωB97M-V_Gibbs_energy_at_1_bar_kJ_per_mol": {"298 K": 7, "500 K": -29, "700 K": -63}, "D3(BJ)_dispersion's_part_of_PBE0's_value_kJ_per_mol": 8.7}, "barrier": {"path": "One step, in the reactant's spin, in which a hydrogen moves from the alkyl group's second carbon to the ligand's donor atom, whose bond to that group breaks. No other mechanism was searched, and one may be faster.", "search": "It's the lowest found in 24 tries with the learned potential OrbMol-v2, refined in PBE0-D3(BJ). Only the potential's own saddle, which lies close by, was followed downhill to both sides.", "check_against_measurements": "This kind of step is unchecked, as the check had no such case. A check on 9 measured activation energies (of β-hydride elimination from alkyls of B, Al and Ga, and of the decay of SiH4, Si2H6 and GeH4) missed its marks, as only 5 gave a saddle in PBE0. With ωB97M-V added for such saddles, 9 of the same cases give one, and ωB97M-V is off by a mean of 10 kJ/mol (6.3%), and most on Si2H6, whose saddle lies under its products. Its changes between like molecules are 83% off, and too few are clear for a verdict.", "from_the_separate_reactants_to_the_saddle_without_tunnelling": {"enthalpy_at_298_K_kJ_per_mol": {"ωB97M-V": 251.1, "PBE0-D3(BJ)": 243.3, "r²SCAN-D4": 233.5, "ωB97M(2)": 253.3, "CCSD(T)": 254.1}, "agreement": "The 5 values agree on its sign. They span 21 kJ/mol, or 8% of ωB97M-V's.", "its_parts_kJ_per_mol": {"ωB97M-V electronic energy": 271.3, "spin–orbit shift": 0.0, "PBE0-D3(BJ) zero-point energy": -20.7, "heating to 298 K": 0.5}, "PBE0-D3(BJ)_entropy_at_298_K_J_per_mol_K": 6, "ωB97M-V_Gibbs_energy_at_1_bar_kJ_per_mol": {"298 K": 249, "500 K": 248, "700 K": 247}, "D3(BJ)_dispersion's_part_of_PBE0's_value_kJ_per_mol": -0.9}, "saddle_in_PBE0-D3(BJ)": {"imaginary_wavenumber_cm⁻¹": 1542, "breaking": [{"bond": "C–H", "length_Å": 1.529, "order": 0.34}, {"bond": "O–C", "length_Å": 1.72, "order": 0.58}], "forming": [{"bond": "O–H", "length_Å": 1.146, "order": 0.48}], "moving_hydrogen's_intrinsic_charge_e": 0.34, "centre's_intrinsic_charge_e": 0.79, "atoms_Å": "In 0.000 0.000 0.000; H -1.340 1.015 0.340; H 0.217 -1.313 -1.076; C 1.593 3.092 1.258; C 2.248 1.901 1.885; C 3.626 1.615 1.622; O 1.658 0.528 1.033; H 1.869 3.986 1.823; H 0.504 3.023 1.256; H 1.945 3.225 0.233; H 1.867 1.657 2.874; H 4.153 2.280 0.946; H 4.221 1.192 2.422; H 2.799 0.535 0.923"}}, "rates": {"method": "Transition-state theory for this one path, with no tunnelling or recrossing. It's capped where the step or its reverse would outrun the collisions of hard spheres 5 Å across. It's the forward rate alone, in the high-pressure limit, so a small molecule at a reactor's pressure can be far slower, and a surface far faster. The rates aren't checked against measurements, and an error of 10 kJ/mol changes one 8-fold at 300 °C. The methods share their entropies, whose error can be tenfold too, and isn't in the spread.", "200 °C": {"log10_of_the_rate_per_s": {"ωB97M-V": -14.4, "PBE0-D3(BJ)": -13.5, "r²SCAN-D4": -12.5, "ωB97M(2)": -14.6, "CCSD(T)": -14.7}, "spread_across_methods_in_powers_of_ten": 2.3, "in_ωB97M-V": {"set_by": "the saddle", "ΔH_kJ_per_mol": 252, "log10_of_the_prefactor_of_exp(−ΔH/RT)_per_s": 13.4}}, "300 °C": {"log10_of_the_rate_per_s": {"ωB97M-V": -9.5, "PBE0-D3(BJ)": -8.8, "r²SCAN-D4": -7.9, "ωB97M(2)": -9.7, "CCSD(T)": -9.7}, "spread_across_methods_in_powers_of_ten": 1.9, "in_ωB97M-V": {"set_by": "the saddle", "ΔH_kJ_per_mol": 252, "log10_of_the_prefactor_of_exp(−ΔH/RT)_per_s": 13.5}}, "400 °C": {"log10_of_the_rate_per_s": {"ωB97M-V": -6.0, "PBE0-D3(BJ)": -5.4, "r²SCAN-D4": -4.6, "ωB97M(2)": -6.2, "CCSD(T)": -6.2}, "spread_across_methods_in_powers_of_ten": 1.6, "in_ωB97M-V": {"set_by": "the saddle", "ΔH_kJ_per_mol": 253, "log10_of_the_prefactor_of_exp(−ΔH/RT)_per_s": 13.6}}}, "species": [{"species": "InH2(OiPr)", "name": "dihydrido(isopropoxo)indium", "formula": "C3H9InO", "spin": "singlet", "starts_relaxed": {"by the learned potential": 32, "by DFT, until clearly higher": 2}, "in_PBE0-D3(BJ)": {"bonds_to_the_centre": [{"ligand": "H", "count": 1, "distances_Å": {"In–H": 1.715}, "bond_order": 0.91, "relaxed_force_constant_N_per_m": 193, "ligand's_intrinsic_charge_e": -0.18}, {"ligand": "H", "count": 1, "distances_Å": {"In–H": 1.704}, "bond_order": 0.93, "relaxed_force_constant_N_per_m": 203, "ligand's_intrinsic_charge_e": -0.17}, {"ligand": "OiPr", "count": 1, "distances_Å": {"In–O": 1.987}, "bond_order": 0.81, "relaxed_force_constant_N_per_m": 292, "ligand's_intrinsic_charge_e": -0.49}], "angles_degrees": {"H–In–H": [136], "H–In–O": [112]}, "centre's_charge_e": {"intrinsic": 0.83, "Bader": 1.32}, "dipole_moment_D": 1.56, "highest_filled_level_eV": -7.33, "orbital_gap_eV": 5.79, "zero_point_energy_kJ_per_mol": 286.9, "entropy_at_298_K_J_per_mol_K": 374, "strongest_harmonic_infrared_bands_[cm⁻¹,km/mol]": [[545, 204], [1164, 128], [1834, 108], [1875, 172], [3124, 115]], "atoms_Å": "In 0.000 0.000 0.000; H -0.891 -0.231 1.447; H -0.116 -0.545 -1.611; C 1.825 3.306 1.359; C 1.889 1.795 1.496; C 3.270 1.332 1.923; O 1.561 1.202 0.262; H 2.082 3.800 2.299; H 0.822 3.623 1.066; H 2.524 3.637 0.588; H 1.172 1.493 2.278; H 4.006 1.614 1.166; H 3.561 1.779 2.876; H 3.295 0.246 2.030"}}, {"species": "InH2(OH)", "name": "dihydrido(hydroxo)indium", "formula": "H3InO", "spin": "singlet", "starts_relaxed": {"by the learned potential": 24, "by DFT, until clearly higher": 3}, "in_PBE0-D3(BJ)": {"bonds_to_the_centre": [{"ligand": "H", "count": 2, "distances_Å": {"In–H": 1.706}, "bond_order": 0.93, "relaxed_force_constant_N_per_m": 202, "ligand's_intrinsic_charge_e": -0.17}, {"ligand": "OH", "count": 1, "distances_Å": {"In–O": 1.994}, "bond_order": 0.83, "relaxed_force_constant_N_per_m": 290, "ligand's_intrinsic_charge_e": -0.5}], "angles_degrees": {"H–In–H": [134], "H–In–O": [111, 115]}, "centre's_charge_e": {"intrinsic": 0.86, "Bader": 1.32}, "dipole_moment_D": 1.9, "highest_filled_level_eV": -8.27, "orbital_gap_eV": 6.74, "zero_point_energy_kJ_per_mol": 65.2, "entropy_at_298_K_J_per_mol_K": 276, "strongest_harmonic_infrared_bands_[cm⁻¹,km/mol]": [[406, 94], [541, 311], [793, 81], [1835, 144], [1873, 155]], "atoms_Å": "In 0.000 0.000 0.000; H 0.230 0.297 -1.664; H 0.142 0.962 1.413; O -0.554 -1.888 0.318; H -0.696 -2.103 1.240"}}, {"species": "propene", "name": "propene", "formula": "C3H6", "smiles": "C=CC", "spin": "singlet"}], "run_times": ["search over shapes, conformers and spins, with the learned potential OrbMol-v2, 3 runs (5 to 14 atoms): 18 to 67 s each on 4 vCPUs (AMD EPYC).", "PBE0-D3(BJ) relaxations and vibrations, in the DFT code, 3 runs (5 to 14 atoms): 12 to 240 s each on 4 vCPUs (AMD EPYC).", "single points in four functionals, with PBE0's charges and bond orders, in the DFT code, 4 runs (5 to 14 atoms): 27 to 159 s each on 4 vCPUs (AMD EPYC).", "PBE0 single points without and with spin–orbit coupling, in the DFT code, 4 runs (5 to 14 atoms): 4 to 14 s each on 4 vCPUs (AMD EPYC).", "CCSD(T) in a triple-zeta basis, and MP2 in a quadruple-zeta one, in the DFT code, 2 runs (14 atoms): 70 to 75 s each on 16 vCPUs (AMD EPYC, Intel Xeon).", "CCSD(T) in a triple-zeta basis, and MP2 in a quadruple-zeta one, in the DFT code, 2 runs (5 to 9 atoms): 7 to 12 s each on 8 vCPUs (AMD EPYC).", "search for the saddle point, with the learned potential OrbMol-v2 (14 atoms): 160 s on 4 vCPUs (AMD EPYC).", "PBE0-D3(BJ) saddle search and vibrations, in the DFT code (14 atoms): 134 s on 4 vCPUs (AMD EPYC)."]}